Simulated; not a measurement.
{"formula": "Po2Se", "space_group": "P6_3mc", "property": "relaxed structure and formation energy", "method": {"name": "r²SCAN+rVV10", "program": "our DFT code", "known_error": "On layered crystals in our tests, it missed measured formation enthalpies by 0.08 eV per atom and volumes by 1.9% on average."}, "notes": ["A learned potential took the relaxation's first steps, and DFT finished it. No distortion of lower symmetry was looked for, except any that an order of spins or orbitals brings, so the crystal may be unstable against one.", "The values with spin–orbit coupling rest on a further run, with no atom moved. All the others leave it out. In our tests on six compounds, our DFT code and VASP differed by 0.01 eV per atom on average in the coupling's effect on the formation energy. The states at the Fermi level that it has with the coupling are averaged over about 0.1 eV.", "The hull is built from a list of measured and predicted phases of these elements, in the same method. Most of those were relaxed by a learned potential and then loosely by DFT, which in a few left the potential's cell as it was.", "Without spin–orbit coupling, which lowers free atoms of Tl, Pb, Bi and Po, the cohesive energy is too high.", "The density takes Po's mass number as 209.", "A label such as Po1 counts that element's sites, in the structure's order.", "Nearly all the compounds of Po from which the hull is built are copies of like elements' compounds, so a missing competing phase is likelier than usual.", "Polonium has no stable isotope, so this crystal is radioactive.", "Without spin–orbit coupling, the gap in r²SCAN+rVV10 of a compound of Pb, Bi or Po can be far wider than the real one, as it is in PbTe and Bi₂Te₃.", "With spin–orbit coupling a gap in r²SCAN+rVV10 is usually too narrow, so it needn't be nearer the real one than the gap without."], "caution": "Some of these results are doubtful; see the notes after them.", "structure": {"cell": {"a": 4.234, "c": 12.676}, "sites": [["Po", "2a", 0, 0, 0], ["Po", "2b", "1/3", "2/3", 0.1566], ["Se", "2b", "1/3", "2/3", 0.7861]], "relaxed_in": "r²SCAN+rVV10", "before_relaxation": {"source": "a guess, made by putting other elements into another crystal's structure, with its cell estimated from like compounds, by learned potentials and a fit to DFT's volumes", "space_group": "P6_3mc", "cell": {"a": 4.303, "c": 12.531}, "sites": [["Po", "2a", 0, 0, 0], ["Po", "2b", "1/3", "2/3", 0.1543], ["Se", "2b", "1/3", "2/3", 0.7809]]}}, "values": {"formation_energy_eV_per_atom": -0.053, "energy_above_hull_meV_per_atom": 0, "cohesive_energy_eV_per_atom": 2.58, "band_gap_eV": 0.59, "gap_is_direct": false, "least_direct_gap_eV": 0.82, "density_g_per_cm3": 8.39, "volume_Å3_per_atom": 32.8, "magnetic_order": "none", "formation_energy_with_spin_orbit_eV_per_atom": 0.032, "band_gap_with_spin_orbit_eV": 0.0, "states_at_fermi_level_with_spin_orbit_per_eV_per_atom": 0.19, "dimensions_of_bonding": 2, "is_polar": true, "nearest_neighbours_Å": {"Po–Se": 2.94, "Po–Po": 3.15}, "neighbours": {"Po1": "3 Po at 3.15 Å", "Po2": "3 Se at 2.94 Å and 3 Po at 3.15 Å", "Se": "3 Po at 2.94 Å [SePo₃ trigonal pyramid]"}, "lowest_mixture_of_other_formulas": [{"formula": "PoSe", "space_group": "P1", "share_of_atoms": 0.667, "formation_energy_eV_per_atom": -0.061, "structure_is_by_analogy": true}, {"formula": "Po", "space_group": "P3_221", "share_of_atoms": 0.333, "formation_energy_eV_per_atom": -0.024, "lies_below_the_elements_reference": true, "structure_is_by_analogy": true}], "energy_above_that_mixture_meV_per_atom": -5}, "notes_on_the_results": {"notes": ["With a gap as narrow as this crystal's, r²SCAN+rVV10 can put the wrong valley lowest, as it does in Ge.", "Through its 3 Se, Po2 shares corners with 6 Po (Po–Se–Po 92°).", "The strongest bonds, judged by their lengths, form layers, and the shortest contact between those is Po–Se at 3.65 Å.", "The formation energy is relative to simple cubic Po and trigonal Se.", "Another structure of this formula, one built by analogy with a form of Bi₂Se, in space group P-3m1, lies 58 meV per atom above the crystal.", "The relaxed crystal is itself among the listed phases, one built by analogy with a form of Te₂Se.", "No moments survive from a start with parallel spins.", "The band gap is indirect, from a point near k = (0.21, 0.21, 0) to Γ. The least direct gap lies at a point near k = (0.19, 0, 0.03). Here k is in the reciprocal axes of the conventional cell.", "With spin–orbit coupling it has no gap, as the valence and conduction bands overlap by at least 0.19 eV."]}, "run_times": {"relaxation_and_ground_state": ["The learned potential PET-MAD, first guess at the structure, which DFT may not use (6 atoms): 13 s on 4 vCPUs (Intel Xeon).", "Our DFT code, r²SCAN+rVV10 single point, 2 runs (6 atoms): 14 s (72 k-points) and 33 s (54 k-points, spin-polarised) on 4 vCPUs (AMD EPYC).", "Our DFT code, r²SCAN+rVV10 relaxation, 2 runs (6 atoms): 2.9 min (147 k-points, 17 steps) and 3.3 min (243 k-points, 13 steps) on 4 vCPUs (AMD EPYC).", "Our DFT code, r²SCAN+rVV10 single point with band energies, 5 runs (6 atoms, 192 k-points): from 17 s (bands at 18 k-points) to 61 s (bands at 88 k-points) on 4 vCPUs (AMD EPYC), summing to 2.3 min.", "Our DFT code, r²SCAN+rVV10+SOC single point with band energies (6 atoms, 72 k-points, bands at 12 k-points): 72 s on 4 vCPUs (AMD EPYC).", "Our DFT code, r²SCAN+rVV10+SOC single point with density of states (6 atoms, 147 k-points, 1,176-point k-mesh for the density of states): 51 s on 16 vCPUs (AMD EPYC).", "Together these used 57 vCPU-minutes."]}}